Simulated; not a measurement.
{"material": "amorphous SiO₂/largely crystalline HfO₂ with an oxide layer of 50% Sr and 50% Zr", "family": "dipole layers between amorphous silica and largely crystalline hafnia", "design": {"dopant": "Zr", "codopant": "Sr", "share": 50}, "added_cations_1e14_per_cm2": {"Sr": 3.63, "Zr": 3.63}, "method": "Learned potentials made this structure. NEP89 quenched the two films, and PET-MAD relaxed them, and then, with every mass set to 25 u, melted the middle of the stack at 5000 K, held it at 3200 K for 4.5 ps, cooled it to 1400 K in 9 ps and then to 100 K, and relaxed it. r²SCAN at 500 eV (PAW, Γ point, dipole correction) then relaxed it for up to 12 steps, towards 0.12 eV/Å. Atoms tagged 0 stayed where the potentials put them, and those tagged 2 moved as one body. The undoped stacks' and crystalline oxides' values were calculated beforehand in the DFT code, with the same PAW files. A threshold shift is the vacuum step of a blank, which is the same stack with a layer of HfO₂, less this stack's.", "check_against_measurements": "This method missed its check: for six elements, differences between mean shifts were 0.32 V off, where 0.25 was allowed and predicting no change gives 0.44. That supports a large change's direction, and not its size. The other quantities are unchecked. Measured with Sr alone, in other stacks: the most negative of five caps of unknown dose (Kirsch et al., Applied Physics Letters, 2008), whose shifts were 0.25 to 0.6 V in size (Sivasubramani et al., VLSI Symposium 2007). No measured shift was compared for Zr.", "limits": "There is no silicon channel, gate metal or fixed charge, and the layer was put at the interface by hand. The potentials have no explicit long-range electrostatics. PET-MAD's energies favour large dipoles more than r²SCAN's do, so it probably exaggerates differences between layers. The slab's free faces can set its gap. The melt's height is fixed by an assumed volume for each oxide, which the added thickness mostly repeats.", "note": "This is one small glass. Its step scatters from glass to glass by 0.6 to 1.2 V, depending on the layer, so only the mean of many is a prediction. A state's shares are as the DFT code divides it among the atoms, and another division would give other shares.", "zero_of_the_shifts": "The blank only adds HfO₂ to HfO₂, which should shift nothing, yet its vacuum step lies 0.26 ± 0.05 V from that of the stack with no layer, for an unknown cause. So the zero of these shifts is unsure by about that much, and those from the blank were mostly more negative than the measured ones.", "threshold_shift_of_all_cells_V": {"mean": -0.602, "standard_error": 0.078, "cells": 128, "mean_from_the_stack_with_no_layer": -0.338}, "r2SCAN": {"vacuum_step_hafnia_less_silica_eV": -0.986, "slab_gap_eV": 4.202, "highest_filled_state_shares": {"Si": 0.0, "O": 0.95, "Hf": 0.04, "Sr": 0.0, "Zr": 0.0}, "lowest_empty_state_shares": {"Si": 0.03, "O": 0.39, "Hf": 0.01, "Sr": 0.05, "Zr": 0.51}, "threshold_shift_V": -0.494, "largest_force_left_eV_per_angstrom": 0.412, "dopants": {"Sr": {"effective_coordination_number": 4.97, "oxygen_bond_angstrom": 2.578, "share_of_its_oxygens_on_Si": 0.53, "share_of_its_oxygens_on_Hf": 0.41}, "Zr": {"effective_coordination_number": 4.96, "oxygen_bond_angstrom": 2.056, "share_of_its_oxygens_on_Si": 0.42, "share_of_its_oxygens_on_Hf": 0.42}}, "Si_O_Si_bridges": 42, "oxygens_on_one_Si": 12, "O_O_bonds": 0}, "structure_from_the_learned_potentials": {"cell_angstrom": [10.5, 10.5, 29.0], "elements": "Si O Si O O O O O O Si O O Si O O O Si O O O Si O O O Si O O O O O Si O Si Si Si Si Si Si O O O O O Si Si O O O Si O O Si O Si Si O O Si O Si O O O O Si O O O O O Si O O Hf O O O O O O O O Hf Hf O Hf O O Hf O O O O O O O O O Hf Hf Hf Hf Hf Hf Hf O Hf O O O O O Hf Hf Hf Hf O O O Hf O O O Hf O O O Hf O O O O O Hf Hf O O O O Hf O Hf O O O O Sr O O Zr O O O Zr O Sr O Sr O O Zr O Sr Zr", "tags": "00101001100001000111111100000101000011100011011011010110011001000110111021122122111211212121211222121211122111121121221122221122221212211212122111111111111111111111", "positions_angstrom": [[4.132, 8.754, 5.855], [2.688, 8.373, 5.154], [2.854, 10.394, 16.557], [7.721, 10.191, 6.217], [3.12, 0.073, 18.16], [3.812, 10.216, 6.463], [1.936, 1.716, 5.974], [4.83, 0.42, 10.071], [3.755, 9.188, 12.154], [5.612, 3.394, 6.567], [0.353, 2.418, 8.064], [10.269, 0.332, 6.57], [8.254, 7.881, 8.391], [9.267, 2.773, 10.253], [8.756, 3.938, 7.826], [3.432, 5.638, 8.274], [9.342, 2.672, 8.657], [2.835, 1.83, 11.017], [2.399, 5.427, 12.07], [4.295, 4.265, 10.483], [2.727, 8.743, 11.012], [6.201, 5.807, 9.727], [7.527, 1.218, 11.697], [1.316, 6.201, 9.763], [0.407, 1.832, 6.525], [3.043, 1.366, 8.243], [9.001, 9.326, 8.374], [4.945, 4.82, 6.144], [0.233, 7.231, 5.475], [1.501, 7.887, 11.734], [9.237, 6.753, 5.914], [3.419, 7.736, 9.925], [8.638, 3.799, 6.199], [2.546, 6.866, 8.898], [3.883, 5.871, 6.719], [1.753, 7.31, 6.001], [1.209, 6.289, 11.374], [3.939, 4.79, 12.008], [2.297, 10.021, 10.097], [9.83, 2.774, 5.698], [2.514, 5.866, 5.823], [5.71, 3.415, 8.172], [10.387, 2.357, 15.088], [1.51, 2.304, 15.074], [7.04, 8.724, 5.997], [4.984, 5.718, 12.718], [6.284, 9.475, 13.518], [8.46, 1.379, 8.179], [5.701, 4.238, 9.648], [4.118, 0.318, 15.668], [4.424, 7.41, 6.743], [8.873, 5.358, 12.684], [5.634, 8.903, 5.193], [6.946, 6.901, 10.701], [7.996, 2.729, 11.291], [9.16, 6.843, 7.536], [8.917, 5.226, 5.486], [3.271, 0.815, 9.783], [8.265, 7.321, 9.863], [3.354, 1.25, 6.675], [6.888, 8.104, 7.519], [10.298, 5.777, 11.986], [7.098, 3.296, 5.902], [4.581, 2.198, 6.163], [8.854, 0.055, 7.329], [2.387, 3.58, 15.467], [3.809, 3.424, 12.934], [1.863, 7.658, 7.62], [7.632, 6.218, 12.029], [6.277, 8.337, 11.036], [3.312, 1.926, 12.565], [8.114, 7.74, 5.251], [9.182, 1.439, 23.792], [6.924, 1.376, 18.351], [8.085, 4.939, 20.192], [6.372, 1.436, 23.842], [9.182, 4.941, 23.79], [0.135, 8.412, 20.036], [1.442, 3.188, 22.031], [3.938, 8.437, 23.793], [8.081, 8.407, 20.093], [0.234, 6.89, 18.058], [1.532, 8.364, 18.453], [10.477, 10.186, 23.419], [8.139, 3.215, 18.351], [4.182, 3.212, 19.676], [3.933, 1.444, 23.788], [5.578, 3.165, 17.928], [7.81, 1.438, 22.319], [8.083, 1.392, 20.121], [3.974, 6.687, 21.834], [2.242, 8.92, 16.481], [9.188, 8.439, 23.793], [5.384, 1.471, 19.843], [2.734, 6.496, 18.038], [3.93, 4.941, 23.794], [6.372, 4.937, 23.844], [3.967, 3.194, 21.833], [6.832, 4.928, 18.418], [5.227, 6.688, 23.419], [6.876, 8.368, 18.303], [2.561, 4.939, 22.317], [9.478, 3.15, 19.815], [9.495, 6.697, 19.775], [4.18, 6.6, 19.604], [6.693, 3.188, 22.03], [10.479, 6.688, 23.415], [0.033, 4.974, 16.52], [8.289, 10.155, 18.154], [0.514, 10.182, 18.261], [0.124, 1.44, 20.094], [9.219, 3.187, 21.836], [1.379, 4.879, 18.144], [1.52, 1.488, 18.629], [7.809, 4.938, 22.319], [4.413, 10.18, 19.734], [9.222, 10.186, 21.835], [1.123, 4.938, 23.84], [7.646, 4.776, 16.4], [9.52, 10.141, 19.752], [1.122, 1.437, 23.846], [6.379, 8.439, 23.845], [6.696, 10.187, 22.027], [5.222, 3.188, 23.417], [2.838, 4.955, 20.153], [5.353, 4.886, 19.875], [6.698, 6.689, 22.032], [5.23, 10.186, 23.417], [1.446, 10.188, 22.031], [3.972, 10.185, 21.836], [8.216, 6.571, 18.24], [9.222, 6.689, 21.833], [4.171, 7.802, 14.757], [2.565, 8.439, 22.319], [2.558, 1.438, 22.32], [0.116, 2.891, 17.99], [0.129, 4.89, 19.72], [1.448, 6.69, 22.025], [5.782, 10.151, 18.098], [10.473, 3.187, 23.419], [5.657, 6.625, 18.065], [7.814, 8.438, 22.32], [1.129, 8.436, 23.842], [2.846, 8.444, 20.004], [8.825, 5.788, 14.234], [5.353, 8.376, 19.838], [9.012, 10.073, 15.775], [2.833, 1.464, 20.209], [8.505, 3.759, 12.484], [6.02, 10.31, 11.569], [4.628, 1.004, 12.879], [6.735, 3.386, 10.544], [2.697, 3.219, 18.244], [9.063, 3.283, 16.421], [7.576, 8.086, 16.311], [4.732, 2.827, 15.577], [7.722, 1.704, 16.375], [6.369, 6.906, 14.182], [1.768, 1.122, 16.311], [10.299, 7.95, 15.455], [4.424, 9.546, 14.051], [2.138, 1.583, 13.696], [2.014, 6.82, 15.064], [9.158, 6.613, 16.213]]}, "structure_after_r2SCAN": {"cell_angstrom": [10.5, 10.5, 29.0], "elements": "Si O Si O O O O O O Si O O Si O O O Si O O O Si O O O Si O O O O O Si O Si Si Si Si Si Si O O O O O Si Si O O O Si O O Si O Si Si O O Si O Si O O O O Si O O O O O Si O O Hf O O O O O O O O Hf Hf O Hf O O Hf O O O O O O O O O Hf Hf Hf Hf Hf Hf Hf O Hf O O O O O Hf Hf Hf Hf O O O Hf O O O Hf O O O Hf O O O O O Hf Hf O O O O Hf O Hf O O O O Sr O O Zr O O O Zr O Sr O Sr O O Zr O Sr Zr", "tags": "00101001100001000111111100000101000011100011011011010110011001000110111021122122111211212121211222121211122111121121221122221122221212211212122111111111111111111111", "positions_angstrom": [[4.132, 8.754, 5.855], [2.688, 8.373, 5.154], [2.752, 10.227, 16.188], [7.721, 10.191, 6.217], [3.037, -0.184, 17.78], [3.812, 10.216, 6.463], [1.936, 1.716, 5.974], [4.778, 0.304, 9.995], [3.519, 9.008, 12.353], [5.612, 3.394, 6.567], [0.353, 2.418, 8.064], [10.269, 0.332, 6.57], [8.254, 7.881, 8.391], [9.269, 2.841, 10.236], [8.756, 3.938, 7.826], [3.432, 5.638, 8.274], [9.342, 2.672, 8.657], [2.808, 1.808, 10.909], [2.109, 5.166, 11.929], [4.248, 4.277, 10.464], [2.627, 8.655, 11.074], [6.112, 5.822, 9.63], [7.592, 1.198, 11.534], [1.251, 6.169, 9.632], [0.407, 1.832, 6.525], [3.043, 1.366, 8.243], [9.001, 9.326, 8.374], [4.945, 4.82, 6.144], [0.233, 7.231, 5.475], [1.383, 7.721, 11.701], [9.237, 6.753, 5.914], [3.376, 7.682, 9.992], [8.638, 3.799, 6.199], [2.546, 6.866, 8.898], [3.883, 5.871, 6.719], [1.753, 7.31, 6.001], [1.028, 6.162, 11.221], [3.726, 4.73, 11.954], [2.255, 9.95, 10.15], [9.83, 2.774, 5.698], [2.514, 5.866, 5.823], [5.71, 3.415, 8.172], [10.205, 2.11, 14.719], [1.311, 2.151, 14.839], [7.04, 8.724, 5.997], [4.481, 5.838, 12.787], [6.53, 9.584, 13.325], [8.46, 1.379, 8.179], [5.646, 4.249, 9.62], [4.038, 0.241, 15.376], [4.424, 7.41, 6.743], [8.699, 5.324, 12.519], [5.634, 8.903, 5.193], [6.825, 6.917, 10.626], [7.965, 2.734, 11.211], [9.16, 6.843, 7.536], [8.917, 5.226, 5.486], [3.234, 0.729, 9.748], [8.205, 7.321, 9.867], [3.354, 1.25, 6.675], [6.888, 8.104, 7.519], [10.057, 5.734, 11.718], [7.098, 3.296, 5.902], [4.581, 2.198, 6.163], [8.854, 0.055, 7.329], [2.033, 3.506, 15.336], [3.811, 3.333, 12.842], [1.863, 7.658, 7.62], [7.373, 6.128, 11.958], [6.134, 8.34, 10.912], [3.312, 1.832, 12.446], [8.114, 7.74, 5.251], [9.143, 1.143, 23.374], [6.833, 1.081, 17.983], [8.049, 4.642, 19.777], [6.334, 1.14, 23.424], [9.144, 4.645, 23.372], [0.086, 8.094, 19.582], [1.404, 2.892, 21.613], [3.9, 8.141, 23.375], [8.033, 8.13, 19.679], [0.141, 6.653, 17.549], [1.47, 8.086, 18.009], [10.438, 9.89, 23.001], [8.06, 2.968, 17.9], [4.104, 2.936, 19.3], [3.894, 1.148, 23.37], [5.483, 2.865, 17.641], [7.772, 1.142, 21.902], [8.027, 1.121, 19.696], [3.936, 6.391, 21.416], [2.181, 8.753, 16.028], [9.15, 8.143, 23.375], [5.326, 1.148, 19.471], [2.624, 6.188, 17.612], [3.892, 4.645, 23.376], [6.333, 4.641, 23.426], [3.929, 2.899, 21.416], [6.724, 4.658, 18.027], [5.188, 6.392, 23.001], [6.804, 8.095, 17.94], [2.523, 4.643, 21.9], [9.422, 2.902, 19.369], [9.454, 6.38, 19.342], [4.077, 6.302, 19.179], [6.654, 2.892, 21.612], [10.441, 6.392, 22.997], [-0.354, 4.665, 16.159], [8.215, 9.887, 17.734], [0.477, 9.913, 17.9], [0.044, 1.181, 19.715], [9.18, 2.891, 21.418], [1.244, 4.534, 17.493], [1.434, 1.231, 18.268], [7.771, 4.642, 21.901], [4.345, 9.883, 19.327], [9.183, 9.89, 21.417], [1.085, 4.643, 23.423], [7.172, 4.394, 15.915], [9.46, 9.86, 19.323], [1.084, 1.141, 23.428], [6.341, 8.143, 23.427], [6.658, 9.891, 21.609], [5.184, 2.892, 22.999], [2.829, 4.665, 19.784], [5.304, 4.634, 19.482], [6.659, 6.393, 21.615], [5.191, 9.89, 23.0], [1.408, 9.892, 21.613], [3.934, 9.889, 21.418], [8.126, 6.277, 17.834], [9.184, 6.394, 21.415], [4.458, 7.786, 14.885], [2.527, 8.143, 21.901], [2.52, 1.143, 21.902], [0.048, 2.602, 17.563], [0.086, 4.619, 19.196], [1.41, 6.394, 21.607], [5.701, 9.855, 17.688], [10.434, 2.891, 23.001], [5.553, 6.342, 17.611], [7.776, 8.142, 21.902], [1.091, 8.141, 23.424], [2.787, 8.153, 19.566], [8.732, 5.722, 14.051], [5.298, 8.074, 19.435], [8.672, 9.883, 15.143], [2.78, 1.186, 19.817], [8.378, 3.712, 12.453], [6.105, 10.339, 11.432], [4.632, 0.897, 12.685], [6.683, 3.398, 10.514], [2.643, 2.944, 17.851], [8.771, 3.061, 15.95], [7.52, 7.848, 15.938], [4.635, 2.701, 15.434], [7.474, 1.436, 15.958], [6.201, 6.233, 14.434], [1.658, 0.948, 15.988], [10.29, 7.886, 15.04], [4.699, 9.414, 13.974], [2.099, 1.539, 13.511], [2.197, 6.984, 14.362], [9.219, 6.572, 15.885]]}, "run_times": ["melt and quench of 2 cells with the learned potential PET-MAD, 64 runs (164 atoms): 3,184 to 4,962 s each on 4 vCPUs (AMD EPYC, Intel Xeon).", "r²SCAN relaxation, 128 runs (164 atoms): 120 to 1,260 s each on 16 vCPUs (AMD EPYC, Intel Xeon).", "HSE06 single point, 4 runs (164 atoms): 461 to 1,024 s each on 16 vCPUs (AMD EPYC, Intel Xeon)."]}